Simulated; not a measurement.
{"formula": "C4N4Te", "space_group": "P2_12_12_1", "property": "relaxed structure and formation energy", "method": {"name": "r²SCAN+rVV10", "program": "dft", "known_error": "On crystals of molecules or chains in our tests, it missed measured formation enthalpies by 0.07 eV per atom and volumes by 3% on average. Its competing phases and elements may have used any of our builds. Put on one zero, their energies agreed within 0.13 meV per atom in nine of ten, but about one magnetic run in fifty ended in another state."}, "notes": ["The values with spin–orbit coupling rest on a further run, with no atom moved. All the others leave it out.", "The hull is built from a list of measured and predicted phases of these elements, in the same method. Most of those were relaxed by a learned potential and then loosely by DFT, which in a few left the potential's cell as it was.", "The cohesive energy is relative to free atoms, and not to free molecules.", "A label such as C1 counts that element's sites, in the structure's order.", "Our list of phases has no other structure of this formula, so none was compared."], "caution": "Some of these results are doubtful; see the notes after them.", "structure": {"cell": {"a": 5.932, "b": 7.63, "c": 12.539}, "sites": [["C", "4a", -0.0026, 0.089, 0.0847], ["C", "4a", 0.0046, 0.7053, 0.1001], ["C", "4a", 0.171, 0.8109, 0.1511], ["C", "4a", 0.1684, 1.0014, 0.1445], ["N", "4a", 0.1328, 0.1191, 0.4389], ["N", "4a", 0.1465, 0.6521, 0.4642], ["N", "4a", 0.166, 0.2608, 0.7048], ["N", "4a", 0.1719, 0.9141, 0.6931], ["Te", "4a", 0.0422, 0.5781, 0.7316]], "relaxed_in": "r²SCAN+rVV10", "before_relaxation": {"source": "a measured one from the Crystallography Open Database", "space_group": "P2_12_12_1", "cell": {"a": 5.983, "b": 7.781, "c": 12.932}, "sites": [["C", "4a", 0.0036, 0.0893, 0.0854], ["C", "4a", 0.0064, 0.7099, 0.0975], ["C", "4a", 0.1723, 0.8137, 0.1503], ["C", "4a", 0.1726, 0.9989, 0.1449], ["N", "4a", 0.1301, 0.1285, 0.4416], ["N", "4a", 0.1351, 0.655, 0.4616], ["N", "4a", 0.1693, 0.263, 0.7022], ["N", "4a", 0.1709, 0.9194, 0.6944], ["Te", "4a", 0.0362, 0.5851, 0.7326]]}}, "values": {"formation_energy_eV_per_atom": 0.523, "energy_above_hull_meV_per_atom": 544, "cohesive_energy_eV_per_atom": 5.31, "band_gap_eV": 1.67, "gap_is_direct": true, "least_direct_gap_eV": 1.67, "density_g_per_cm3": 2.71, "volume_Å3_per_atom": 15.76, "magnetic_order": "none", "formation_energy_with_spin_orbit_eV_per_atom": 0.526, "band_gap_with_spin_orbit_eV": 1.68, "least_direct_gap_with_spin_orbit_eV": 1.68, "dimensions_of_bonding": 0, "is_polar": false, "nearest_neighbours_Å": {"C–N": 1.16, "N–Te": 2.02}, "neighbours": {"C1 and C2": "1 N at 1.16 Å and 1 C at 1.43 Å (N–C–C 177 to 178°)", "C3 and C4": "1 N at 1.30 Å and 2 C at 1.43 to 1.46 Å", "N1 and N2": "1 C at 1.16 Å", "N3 and N4": "1 C at 1.30 Å and 1 Te at 2.02 to 2.03 Å (C–N–Te 112°)", "Te": "2 N at 2.02 and 2.03 Å (82° apart)"}, "lowest_mixture_of_other_formulas": [{"formula": "N2", "space_group": "P4_2/mnm", "share_of_atoms": 0.444, "formation_energy_eV_per_atom": -0.047, "structure_is_from": "the Materials Project"}, {"formula": "C", "share_of_atoms": 0.444}, {"formula": "Te", "share_of_atoms": 0.111}], "energy_above_that_mixture_meV_per_atom": 544}, "measured": ["Measured at 173 K: a = 5.983 Å, b = 7.781 Å and c = 12.932 Å (Cozzolino et al., Crystal Growth & Design, 2010; COD 4502116). The relaxed volume is 5.7% smaller. In the measured cell, the relaxed fractional coordinates put every atom within 0.09 Å of its measured place.", "Measured: volume 16.72 Å³/atom (173 K, diffraction)."], "notes_on_the_results": {"notes": ["DFT reaches this structure both by itself and after a learned potential has taken the relaxation's first steps. No distortion of lower symmetry was looked for, except any that an order of spins or orbitals brings, so the crystal may be unstable against one.", "Its volume ends 6% smaller than in the measured structure from which it began. The calculation leaves out thermal and zero-point expansion.", "The strongest bonds, judged by their lengths, form separate C₄N₄Te groups, and the shortest contact between those is N–Te at 2.55 Å.", "The formation energy is relative to graphite, N₂ molecules and trigonal Te.", "The relaxed crystal is itself among the listed phases, and the Materials Project or the COD lists a sample in its space group.", "No moments survive from a start with parallel spins.", "The band gap is direct, at a point near k = (0.48, 0, 0). Here k is in the reciprocal axes of the conventional cell.", "In our tests on crystals of molecules, so narrow a gap in r²SCAN+rVV10 was typically 25 to 40% narrower than HSE06's, which may itself be too narrow."]}, "run_times": {"relaxation_and_ground_state": ["The learned potential PET-MAD, first guess at the structure, which DFT may not use (36 atoms): 21 s on 4 vCPUs (AMD EPYC).", "r²SCAN+rVV10 single point, 3 runs (36 atoms): from 11 s (12 k-points) to 45 s (18 k-points, spin-polarised) on 4 vCPUs, summing to 89 s.", "r²SCAN+rVV10 relaxation, 3 runs (36 atoms): from 17 s (12 k-points, 8 steps) to 38 s (105 k-points, 2 steps) on 16 vCPUs, summing to 93 s.", "r²SCAN+rVV10 relaxation, 2 runs (36 atoms): 25 s (12 k-points, 5 steps) and 48 s (16 k-points, 2 steps) on 4 vCPUs (Intel Xeon).", "r²SCAN+rVV10 single point with band energies (36 atoms, 16 k-points, bands at 59 k-points): 20 s on 16 vCPUs (AMD EPYC).", "r²SCAN+rVV10 single point with band energies (36 atoms, 16 k-points, bands at 4 k-points): 19 s on 4 vCPUs (Intel Xeon 6975P-C).", "r²SCAN+rVV10 single point with band energies (36 atoms, 16 k-points, bands at 8 k-points): 3 s on one H100 GPU.", "r²SCAN+rVV10+SOC single point with band energies (36 atoms, 12 k-points, bands at 13 k-points): 49 s on 16 vCPUs (AMD EPYC).", "Together these used 57 vCPU-minutes and 3 s of an H100."]}}